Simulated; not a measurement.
{"formula": "AgGaTe2", "space_group": "I-42d", "property": "Seebeck coefficient against doping and temperature", "of": {"carriers": "electrons"}, "method": {"name": "Boltzmann equation at a constant relaxation time, on r²SCAN's bands with spin–orbit coupling and without rVV10", "program": "The DFT code and BoltzTraP2 26.3.1", "known_error": "In our tests on 18 doped crystals with gaps under 1 eV in r²SCAN, it missed 76 measured coefficients by 24 μV/K in the median, and nine in ten by under 100."}, "notes": ["BoltzTraP2 interpolated the bands from 111 k-points that symmetry leaves distinct, and misses further points near the edges by about 2 meV.", "Each mass is that of one parabolic band with as many electrons and the same conductivity or Seebeck coefficient. Those are of the electrons alone, and count the undoped crystal's own among them.", "The values without an axis are for grains of all orientations side by side.", "While one sign of carrier conducts, the coefficient depends on how the relaxation time changes with energy, and not on its length. The second set of values has scattering in proportion to the density of states, which in doped crystals missed measurements by more, nearly always falling short, and sometimes had the wrong sign.", "Doping only moves the Fermi level in the static crystal's bands, which is crude at 10²¹ per cm³. Phonon drag and polarons are left out, and whether the crystal can be so doped or so heated isn't calculated.", "The remaining notes are on the crystal's structure and ground state.", "r²SCAN+rVV10 puts Cu's and Ag's filled d levels too high, so such a compound's gap is typically 0.6 to 1.1 eV too narrow, and can close.", "With spin–orbit coupling a gap in r²SCAN+rVV10 is usually too narrow, so it needn't be nearer the real one than the gap without."], "caution": "Some of these results are doubtful; see the notes after them.", "structure": {"cell": {"a": 6.327, "c": 12.05}, "sites": [["Ag", "4a", 0, 0, 0], ["Ga", "4b", 0, 0, 0.5], ["Te", "8d", 0.2684, 0.25, 0.125]], "relaxed_in": "r²SCAN+rVV10", "starting_structure": "a measured one from the Crystallography Open Database"}, "values": {"net_doping_per_cm3": [1e+18, 1e+19, 1e+20, 1e+21], "seebeck_coefficient_microvolt_per_K": {"300 K": [-179, -59, -31, null], "600 K": [-272, -115, -75, null], "900 K": [-322, -179, -122, null]}, "seebeck_coefficient_with_scattering_by_density_of_states_microvolt_per_K": {"300 K": [-124, -18, 45, null], "600 K": [-203, -49, 42, null], "900 K": [-255, -88, 25, null]}, "seebeck_coefficient_by_axis_microvolt_per_K": {"a": {"300 K": [-180, -59, -35, null], "600 K": [-273, -116, -82, null], "900 K": [-325, -183, -132, null]}, "c": {"300 K": [-178, -58, -25, null], "600 K": [-270, -113, -61, null], "900 K": [-317, -172, -102, null]}}, "conductivity_over_relaxation_time_1e18_per_ohm_m_s": {"300 K": [0.31, 2.3, 10, null], "600 K": [0.26, 2.1, 9.8, null], "900 K": [0.22, 1.7, 8.6, null]}, "conductivity_over_relaxation_time_by_axis_1e18_per_ohm_m_s": {"a": {"300 K": [0.29, 2.2, 10, null], "600 K": [0.25, 2.0, 9.8, null], "900 K": [0.22, 1.7, 8.7, null]}, "c": {"300 K": [0.34, 2.5, 11, null], "600 K": [0.28, 2.3, 9.7, null], "900 K": [0.24, 1.8, 8.3, null]}}, "undoped_seebeck_coefficient_microvolt_per_K": {"600 K": -345, "900 K": -224}, "undoped_seebeck_coefficient_with_scattering_by_density_of_states_microvolt_per_K": {"600 K": -528, "900 K": -352}, "undoped_seebeck_coefficient_by_axis_microvolt_per_K": {"a": {"600 K": -354, "900 K": -225}, "c": {"600 K": -330, "900 K": -221}}, "undoped_conductivity_over_relaxation_time_1e18_per_ohm_m_s": {"600 K": 0.0053, "900 K": 0.074}, "undoped_conductivity_over_relaxation_time_by_axis_1e18_per_ohm_m_s": {"a": {"600 K": 0.005, "900 K": 0.072}, "c": {"600 K": 0.0059, "900 K": 0.08}}, "undoped_carriers_of_each_sign_per_cm3": {"600 K": 1.6e+16, "900 K": 2.9e+17}, "fermi_level_above_the_conduction_band_bottom_eV": {"300 K": [0.03, 0.17, 0.49, null], "600 K": [-0.02, 0.15, 0.45, null], "900 K": [-0.1, 0.1, 0.38, null]}, "conductivity_mass_in_electron_masses": {"300 K": [0.092, 0.12, 0.27, null], "600 K": [0.11, 0.13, 0.29, null], "900 K": [0.14, 0.16, 0.33, null]}, "seebeck_mass_in_electron_masses": {"300 K": [0.08, 0.093, 0.23, null], "600 K": [0.088, 0.099, 0.28, null], "900 K": [0.11, 0.12, 0.33, null]}, "highest_power_factor_over_relaxation_time_1e10_W_per_m_K2_s": {"300 K": 1.1, "600 K": 9.3, "900 K": 26}, "doping_at_that_power_factor_per_cm3": {"300 K": 1e+20, "600 K": 2e+20, "900 K": 3e+20}, "seebeck_coefficient_at_that_power_factor_microvolt_per_K": {"300 K": -32, "600 K": -86, "900 K": -128}, "with_a_coefficient_of_at_least_100_microvolt_per_K": {"highest_power_factor_over_relaxation_time_1e10_W_per_m_K2_s": {"300 K": 1.0, "600 K": 2.8}, "doping_at_that_power_factor_per_cm3": {"300 K": 2e+18, "600 K": 7e+18}, "seebeck_coefficient_at_that_power_factor_microvolt_per_K": {"300 K": -138, "600 K": -134}}, "gap_of_these_bands_eV": 0.62}, "ground_state": {"method": "r²SCAN+rVV10", "program": "dft", "energy_above_hull_meV_per_atom": 0, "magnetic_order": "none"}, "notes_on_the_results": {"notes": ["The undoped crystal's own electrons and holes change the coefficient by 10 μV/K or more up to 10¹⁸ per cm³ at 900 K, and the second set's often at heavier doping and lower temperature too. Those values hang on the gap, and on giving electrons and holes the same relaxation time. r²SCAN usually makes a gap too narrow. HSE06 gives these bands a gap of 1.05 eV.", "The bands have a gap of 0.62 eV, against a gap of 0.80 eV without spin–orbit coupling.", "Within 0.3 eV of their bottom, the conduction bands have minima at Γ (one valley).", "The undoped values hang on the gap, and the coefficient above all on the assumption that electrons and holes have the same relaxation time. At 600 K they hold only for a perfect crystal, since a real one's defects can outnumber so few carriers. At 300 K the gap is too wide for the sums to give them.", "A null Seebeck coefficient at one doping is where the Fermi level would lie over 0.5 eV beyond the gap, which wasn't calculated.", "The highest power factor is sought among the dopings of 10¹⁷ to 10²¹ per cm³ that give the coefficient the carriers' own sign, and leave the Fermi level within 0.5 eV of the gap. At 300, 600 and 900 K it is still rising at one of those limits. At 300 and 600 K its coefficient is under 100 μV/K in size, so the carriers' own conduction of heat would leave a poor thermoelectric.", "The remaining notes are on the crystal's structure and ground state.", "Learned potentials relaxed some other structures of this formula and put them higher, and DFT didn't calculate them, so one may still be lower."]}, "run_times": {"this_property": ["r²SCAN single point, 2 runs (8 atoms): 5 s (36 k-points) and 12 s (147 k-points) on 4 vCPUs (AMD EPYC).", "r²SCAN single point with band energies, 2 runs (8 atoms, 5×5×5 k-mesh): 9 s (bands at 3 k-points) and 23 s (bands at 61 k-points) on 4 vCPUs (AMD EPYC).", "r²SCAN+SOC single point with band energies, 4 runs (8 atoms, 75 k-points): from 38 s (bands at 22 k-points) to 54 s (bands at 42 k-points) on 16 vCPUs, summing to 3.0 min.", "BoltzTraP2, band interpolation and Boltzmann transport (8 atoms, 10 bands, 111 irreducible k-points): 7 s on 4 vCPUs (Intel Xeon).", "BoltzTraP2, band interpolation and search for valleys (8 atoms, 10 bands, 111 irreducible k-points): 7 s on 4 vCPUs (Intel Xeon).", "Together these used 53 vCPU-minutes."]}}